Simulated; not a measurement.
{"step": "CH3C(CH)OH* → CH3C(C)OH* + H*", "face": "Ir(100)", "about": "Part of a network of reactions for the thermal atomic layer deposition of Ir on itself. The slab was cut from the crystal at rev-vdW-DF2's lattice (a = 3.859 Å), and is 7.7 Å thick, with its lowest 60% of atoms held. In rev-vdW-DF2 its surface energy is 22% above that of the lowest face that was tried, (111). In rev-vdW-DF2's tests of this slab with Cl, CO and an adatom, a finer k-mesh than the energies' moved an energy of adsorption by up to 0.009 eV (0.5%), a wider cell (where the site was the same) by 0.02 eV (0.9%), and more held layers by 0.06 eV (3.3%), where the percentages are of those energies' mean size. This face is as it was cut. A real clean Ir(100) takes on a denser, nearly hexagonal top layer, which many adsorbates undo, and which wasn't calculated.", "method": "Plane-wave PAW DFT in our DFT code. rev-vdW-DF2 made the structures and vibrations, from starts that learned potentials proposed, and r²SCAN+rVV10, optB88-vdW and RPBE are single points on those structures. optB88-vdW is close kin to rev-vdW-DF2, so their agreement shows little, and RPBE has no dispersion, so it binds large fragments too weakly. A star marks what is adsorbed. Each fragment is alone in its cell on a clean face, where a film that grows is crowded and rough. Energies are electronic, with no zero-point energy unless they say so. The slab is Ir80, with its lowest 48 atoms held, in a cell of 1.19 nm² by 25 Å, with a dipole correction. Its k-mesh is 2×2 shifted for structures and 3×3 shifted for energies, which are extrapolated from a Gaussian smearing of 0.2 eV. Each energy had a search for lower electronic states. rev-vdW-DF2's also tested for a magnet, and the other methods have spin only where it found one. Wavenumbers are with the slab held still, so by the reduced mass the stretch of a bond to one of its atoms is too low, by up to about half where that atom is much the lighter. Reactants and products are each at their lowest found, and apart, from runs that aren't among those timed here. Atoms count as bonded within 1.22 times the sum of their covalent radii plus 0.1 Å, and hollows of different stacking aren't told apart.", "search": "The learned potential PET-MAD began 18 scans and 40 guesses with the bonds half made, and refined the lowest, which it also tried at 24 other places. Another learned potential climbed from 32 copies of the lowest tops. DFT tried 3 of the lowest paths, and a lower one may exist. Moves between sites and conformers are taken to be faster than the step. One calculator jumped between all these structures, which is the likely cause of any warning on its trajectory's energy.", "known_errors": ["Against 15 barriers of small molecules on Ru, Rh, Ir and NiAl, derived from measurements (three are those of functionals that match molecular beams, one of them RPBE), the mean absolute error was 0.41 eV (46% of the mean size) in rev-vdW-DF2, 0.50 (55%) in r²SCAN+rVV10, 0.35 (39%) in optB88-vdW and 0.16 (18%) in RPBE. On average rev-vdW-DF2 put the 7 from the gas 0.56 eV (77%) too low, the 5 splittings on the surface 0.29 eV (31%) too low and the 3 recombinations 0.28 eV (22%) too high. In rev-vdW-DF2, 29 differences between them of over 0.2 eV (0.87 on average) were 58% off, and 86% had the right sign. So rev-vdW-DF2 missed our pass mark (0.2 eV and 25%, with differences under 50% off and 85% right in sign). RPBE met it. Trends between faces are barely tested. No measured case had a halogen, a precursor or a large ligand, or was on Mo or a silicide.", "A random 162 steps were searched again on PET-MAD alone, about three times as hard and from another seed. In rev-vdW-DF2 its top was over 0.1 eV lower (about 14% of a typical barrier) in 24, and that much higher in 11. Only 10 of the lower ones were converged saddles that lead to the products, and those were at most 0.5 eV lower.", "As a test of the program alone, VASP made r²SCAN+rVV10 single points on the same structures for 1099 steps of smaller fragments without spin. Its barriers differed from our DFT code's by a mean 0.004 eV (0.6% of their mean size), and by at most 0.03."], "outcome": "The top is a saddle that was converged on DFT's forces, with a negative curvature along its mode. DFT relaxations from its two sides gave the structures before and after it. Those could stop at 0.05 eV/Å, so either may be a shelf and no true minimum.", "top_above_the_reactants_eV": {"rev-vdW-DF2": 0.64, "r²SCAN+rVV10": 0.6, "optB88-vdW": 0.7, "RPBE": 0.64, "range": "0.10 eV, 16% of their mean size (0.10 eV without RPBE)"}, "reaction_energy_eV": {"rev-vdW-DF2": -0.54, "r²SCAN+rVV10": -0.6, "optB88-vdW": -0.46, "RPBE": -0.7, "range": "0.24 eV, 42% of their mean size (0.14 eV without RPBE)", "signs": "agree"}, "rates": {"about": "By transition-state theory, at kT/h over the highest in free energy of the top and the two sides, with no tunnelling, diffusion or count of equivalent paths. Where two fragments meet, a constant is per site, and is to be multiplied by both coverages. The adsorbate's atoms vibrate harmonically on a rigid slab, with imaginary modes and those under 50 cm⁻¹ raised to that, which understates the entropy of what is loosely bound.", "°C": [200, 300, 400], "forward": {"rev-vdW-DF2_zero_point_change_to_the_top_eV": -0.13, "rev-vdW-DF2_prefactor_over_the_top_at_300_°C_per_s": "1.7e+13", "log10_rate_constant_per_s": {"rev-vdW-DF2": [7.7, 8.7, 9.5], "r²SCAN+rVV10": [8.1, 9.1, 9.8], "optB88-vdW": [7.1, 8.2, 9.0], "RPBE": [7.7, 8.8, 9.5], "range": [1.0, 0.9, 0.8], "range_without_RPBE": [1.0, 0.9, 0.8]}}, "backward": {"rev-vdW-DF2_zero_point_change_to_the_top_eV": 0.02, "rev-vdW-DF2_prefactor_over_the_top_at_300_°C_per_s": "4.1e+11", "log10_rate_constant_per_s": {"rev-vdW-DF2": [-1.2, 1.1, 2.6], "r²SCAN+rVV10": [-1.4, 0.9, 2.5], "optB88-vdW": [-1.0, 1.2, 2.8], "RPBE": [-2.9, -0.3, 1.5], "range": [1.9, 1.5, 1.3], "range_without_RPBE": [0.4, 0.3, 0.3]}}}, "in_rev-vdW-DF2": {"apart": {"CH3C(CH)OH*": "C to 2 Ir; C to 1 Ir; O to 1 Ir", "CH3C(C)OH*": "C to 4 Ir", "H*": "H to 2 Ir"}, "along_the_path": {"before": {"eV_against_the_top_on_the_structures_mesh": -0.64, "parting_C1–H2_Å": 1.1, "bonded": "C to 2 Ir; C to 1 Ir; O to 1 Ir"}, "top": {"eV_against_the_top_on_the_structures_mesh": 0.0, "parting_C1–H2_Å": 1.39, "bonded": "C to 3 Ir; H to 1 Ir; C to 1 Ir; O to 1 Ir"}, "after": {"eV_against_the_top_on_the_structures_mesh": -0.75, "parting_C1–H2_Å": 2.87, "bonded": "C to 3 Ir; H to 2 Ir; C to 1 Ir; O to 1 Ir"}}, "at_the_top": {"bonds_to_the_slab_Å": {"C1–Ir(s)": [2.02, 2.04, 2.44], "H2–Ir(s)": [1.71], "C3–Ir(s)": [2.16], "O8–Ir(s)": [2.27]}, "own_bonds_Å": {"C1–H2": 1.39, "C1–C3": 1.45, "C3–C4": 1.51, "C4–H5": 1.1, "C4–H6": 1.1, "C4–H7": 1.1, "C3–O8": 1.45, "O8–H9": 0.98}, "bader_charge_e": -0.27, "bader_charges_e": {"C1": -0.33, "H2": 0.03, "C3": 0.33, "C4": 0.03, "H5": 0.03, "H6": 0.04, "H7": 0.03, "O8": -1.0, "H9": 0.57}, "work_function_eV": {"clean": 5.81, "with_it": 5.04}, "d_band_centre_of_the_bonded_atoms_when_clean_eV": -2.02, "largest_move_of_a_slab_atom_Å": 0.25, "wavenumbers_cm-1": "578i 132 137 173 221 248 296 359 478 537 603 626 681 818 961 1010 1068 1134 1309 1353 1422 1428 1840 2925 3003 3037 3477", "structure_Å": "C1 0.00 0.00 1.25; H2 -0.89 -0.92 1.79; C3 -0.27 1.23 1.98; C4 -1.18 1.30 3.18; H5 -1.46 2.34 3.39; H6 -2.10 0.73 2.99; H7 -0.67 0.88 4.06; O8 0.97 1.94 2.20; H9 0.76 2.89 2.35; Ir(s) -1.31 -1.06 0.15; Ir(s) -1.15 1.80 0.09; Ir(s) 1.49 -0.83 0.12; Ir(s) 1.68 1.90 0.05"}}, "run_times": ["a search for a fragment's poses with the learned potential PET-MAD (89 atoms): 776 s on 16 vCPUs (Intel Xeon).", "a search for a step's saddles with the learned potential PET-MAD (89 atoms): 908 s on 16 vCPUs (AMD EPYC).", "rev-vdW-DF2 search for a saddle and its ends in our DFT code, with the learned potential PET-MAD choosing the steps (89 atoms): 1,027 s on 16 vCPUs (AMD EPYC).", "rev-vdW-DF2 relaxation of a slab in our DFT code (80 atoms): 58 s on 16 vCPUs (Intel Xeon).", "rev-vdW-DF2 single point on a slab in our DFT code, with a search for lower electronic states, 3 runs (80 to 89 atoms): 29 to 1,305 s each on 16 vCPUs (AMD EPYC, Intel Xeon).", "r²SCAN+rVV10 single point on a slab in our DFT code, with a search for lower electronic states, 2 runs (80 to 89 atoms): 193 to 283 s each on 16 vCPUs (AMD EPYC, Intel Xeon).", "optB88-vdW single point on a slab in our DFT code, with a search for lower electronic states, 2 runs (80 to 89 atoms): 49 to 69 s each on 16 vCPUs (AMD EPYC).", "RPBE single point on a slab in our DFT code, with a search for lower electronic states, 2 runs (80 to 89 atoms): 56 to 198 s each on 16 vCPUs (AMD EPYC, Intel Xeon).", "searches for saddles and their ends with a learned potential, and not DFT (89 atoms): 19 s on one shared H100.", "rev-vdW-DF2 force constants of an adsorbate by finite differences in our DFT code, 2 runs (89 atoms): 707 to 710 s each on 16 vCPUs (Intel Xeon)."]}